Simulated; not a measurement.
{"formula": "AgTlPo", "space_group": "Pnma", "property": "electric field gradients and quadrupole couplings", "method": {"name": "r²SCAN+rVV10", "program": "dft", "known_error": "In our tests on 74 crystals, 83 quadrupole couplings of various elements lay typically 10% from the measured ones, and within 25% four times in five, though small ones can be far off."}, "notes": ["The gradients are for atoms at rest. Vzz is the tensor's principal value of largest size.", "Spin–orbit coupling is left out, which can move the gradients at and beside Tl and Po. In our tests it moved some heavy elements' by next to nothing, and Bi's in Bi₂Se₃ by over half.", "We haven't compared a gradient at Tl and Po with measurement, so the known error doesn't cover it.", "The remaining notes are on the crystal's structure and ground state.", "Nearly all the compounds of Po from which the hull is built are copies of like elements' compounds, so a missing competing phase is likelier than usual.", "Without spin–orbit coupling, the gap in r²SCAN+rVV10 of a compound of Pb, Bi or Po can be far wider than the real one, as it is in PbTe and Bi₂Te₃.", "With spin–orbit coupling a gap in r²SCAN+rVV10 is usually too narrow, so it needn't be nearer the real one than the gap without."], "values": {"sites": {"Ag": {"Vzz_1e21_V_per_m2": 3.69, "asymmetry": 0.38, "Vzz_axis": "at 90° to its shortest bond (to Po)"}, "Tl": {"Vzz_1e21_V_per_m2": 3.05, "asymmetry": 0.37}, "Po": {"Vzz_1e21_V_per_m2": -13.8, "asymmetry": 0.05}}}, "structure": {"cell": {"a": 8.536, "b": 5.001, "c": 8.244}, "sites": [["Ag", "4c", 0.1666, 0.25, 0.0899], ["Tl", "4c", 0.4845, 0.25, 0.8164], ["Po", "4c", 0.3061, 0.25, 0.4078]], "relaxed_in": "r²SCAN+rVV10", "starting_structure": "a guess, made by putting other elements into another crystal's structure, with its cell estimated from like compounds, by learned potentials and a fit to DFT's volumes"}, "ground_state": {"method": "r²SCAN+rVV10", "program": "dft", "energy_above_hull_meV_per_atom": 14, "magnetic_order": "none"}, "notes_on_the_results": {"notes": ["By Löwdin's projections, Ag's d orbitals hold 9.88 electrons, and dxy + dx²−y² − (dxz + dyz)/2 − dz² is −0.01, with z along the axis of Vzz. These counts move charge from anions to cations, so they compare only between sites with like neighbours, and to about 0.03 electron. A positive imbalance makes Vzz more positive, but uneven p orbitals, which aren't counted, often outweigh it."]}, "run_times": {"this_property": ["r²SCAN+rVV10 single point with electric field gradients (12 atoms, 128 k-points): 21 s on 4 vCPUs (AMD EPYC).", "r²SCAN+rVV10 single point (12 atoms, 128 k-points): 65 s on 4 vCPUs (Intel Xeon).", "Together these used 5.7 vCPU-minutes."]}}